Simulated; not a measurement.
{"formula": "Nb3V(PO4)6", "space_group": "P1", "property": "band gap and magnetic moments under pressure", "method": {"name": "r²SCAN+U (U = 1 eV on V), from cells of slightly less and more volume with the shape and atoms relaxed, at 0 K", "program": "dft", "known_error": "In our tests of r²SCAN on nine mostly stiff crystals without moments, the gap's dE/d ln V was on average 1.0 eV from the measured one and its dE/dP 7 meV per GPa, though a soft crystal's error per GPa can be many times that, and those tests say nothing of a magnet's slopes."}, "notes": ["The remaining notes are on the crystal's structure and ground state.", "In our tests on oxides, the gap in r²SCAN with a U missed measured ones by 0.5 eV on average, and was about as often too wide as too narrow.", "r²SCAN+U can choose the wrong magnetic order, or give one to a crystal that really has none.", "With a U, an order of the d orbitals can distort a crystal far more than it really does."], "caution": "Some of these results are doubtful; see the notes after them.", "structure": {"cell": {"a": 8.654, "b": 8.657, "c": 8.932, "alpha": 61.06, "beta": 61.07, "gamma": 60.02}, "sites": [["Nb", "1a", 0, 0, 0], ["Nb", "1a", 0.215, 0.2179, 0.3508], ["Nb", "1a", 0.7167, 0.7195, 0.8455], ["V", "1a", 0.5015, 0.5002, 0.4964], ["P", "1a", 0.1128, 0.3921, 0.6725], ["P", "1a", 0.3263, 0.8846, 0.1798], ["P", "1a", 0.3902, 0.8229, 0.6735], ["P", "1a", 0.6091, 0.3282, 0.1791], ["P", "1a", 0.821, 0.1144, 0.6724], ["P", "1a", 0.8832, 0.6093, 0.1812], ["O", "1a", 0.0587, 0.4291, 0.2041], ["O", "1a", 0.0677, 0.2272, 0.8414], ["O", "1a", 0.1197, 0.3668, 0.5096], ["O", "1a", 0.1433, 0.9394, 0.1466], ["O", "1a", 0.2291, 0.8602, 0.8458], ["O", "1a", 0.2893, 0.4035, 0.65], ["O", "1a", 0.3088, 0.0565, 0.2083], ["O", "1a", 0.3458, 0.7117, 0.3399], ["O", "1a", 0.3597, 0.0059, 0.5132], ["O", "1a", 0.4005, 0.6601, 0.6482], ["O", "1a", 0.4267, 0.3088, 0.2092], ["O", "1a", 0.4909, 0.8618, 0.0052], ["O", "1a", 0.572, 0.7884, 0.6977], ["O", "1a", 0.6063, 0.346, 0.3385], ["O", "1a", 0.6382, 0.4949, 0.0062], ["O", "1a", 0.6525, 0.2885, 0.6553], ["O", "1a", 0.7149, 0.5977, 0.346], ["O", "1a", 0.771, 0.1469, 0.1431], ["O", "1a", 0.7879, 0.9415, 0.6984], ["O", "1a", 0.8548, 0.6422, 0.0096], ["O", "1a", 0.8655, 0.0657, 0.8407], ["O", "1a", 0.9356, 0.773, 0.1461], ["O", "1a", 0.9408, 0.5717, 0.7011], ["O", "1a", 0.9996, 0.127, 0.5076]], "relaxed_in": "r²SCAN+U (U = 1 eV on V)", "starting_structure": "a calculated one from the Materials Project"}, "values": {"gap_slope_with_pressure_meV_per_GPa": null, "gap_slope_with_log_volume_eV": null, "least_direct_gap_slope_with_log_volume_eV": null, "log_moment_slope_with_log_volume": -0.01, "hydrostatic_bulk_modulus_GPa": 69.1}, "ground_state": {"method": "r²SCAN+U", "program": "dft", "energy_above_hull_meV_per_atom": 0, "band_gap_eV": 1.52, "magnetic_order": "ferromagnetic", "kind_of_order_is_decided_in_this_method": false}, "notes_on_the_results": {"notes": ["With 2% less and more volume (steps of 0.02 in ln V), and the shape and atoms relaxed, in the same magnetic order, the pressure changes by +1.21 and −1.55 GPa, which is a bulk modulus of 69.1 GPa. Each 1% of volume changes a by 0.10%, b by 0.11% and c by 0.59%, and the angles too.", "The r²SCAN+U gap changes by −5 meV when squeezed and by +27 meV when stretched. Those make no single slope. The squeezed side alone gives a dE/d ln V of 0.24 eV and the stretched side 1.35, and neither counts as a result.", "The least direct gap changes by −12 meV when squeezed and by +27 meV when stretched. Those make no single slope. The squeezed side alone gives a dE/d ln V of 0.62 eV and the stretched side 1.35, and neither counts as a result.", "The integral of the spin density's size, which is 0.06 μB per atom, changes by +0.04% when squeezed and by 0.00% when stretched, so d ln m/d ln V is −0.01. The net moment doesn't change.", "The remaining notes are on the crystal's structure and ground state.", "The crystal's structure is within 0.1 Å of space group R3.", "The crystal's relaxation began in space group R3 with 34 atoms in the primitive cell, and didn't keep that symmetry.", "The magnetic order is undecided, since the lowest states are too close to rank with confidence. The spins lie 8.7 Å or more apart and hardly couple, so they would be paramagnetic at all but the lowest temperatures."]}, "run_times": {"this_property": ["r²SCAN+U relaxation in a fixed cell, 11 runs (34 atoms, 108 k-points, spin-polarised): from 2.4 min (1 step) to 11 min (8 steps) on 16 vCPUs (AMD EPYC), summing to 84 min.", "r²SCAN+U single point with band energies, 3 runs (34 atoms, 108 k-points, bands at 53 k-points, spin-polarised): 2.3 to 3.0 min each on 16 vCPUs (AMD EPYC), summing to 7.7 min.", "Together these used 24 vCPU-hours."]}}